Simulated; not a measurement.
{"material": "amorphous SiO₂/largely crystalline HfO₂ with an oxide layer of 75% Sr and 25% Sc", "family": "dipole layers between amorphous silica and largely crystalline hafnia", "design": {"dopant": "Sc", "codopant": "Sr", "share": 75}, "added_cations_1e14_per_cm2": {"Sc": 1.81, "Sr": 5.44}, "method": "Learned potentials made this structure. NEP89 quenched the two films, and PET-MAD relaxed them, and then, with every mass set to 25 u, melted the middle of the stack at 5000 K, held it at 3200 K for 4.5 ps, cooled it to 1400 K in 9 ps and then to 100 K, and relaxed it. r²SCAN at 500 eV (PAW, Γ point, dipole correction) then relaxed it for up to 12 steps, towards 0.12 eV/Å. Atoms tagged 0 stayed where the potentials put them, and those tagged 2 moved as one body. The undoped stacks' and crystalline oxides' values were calculated beforehand in the DFT code, with the same PAW files. A threshold shift is the vacuum step of a blank, which is the same stack with a layer of HfO₂, less this stack's.", "check_against_measurements": "This method missed its check: for six elements, differences between mean shifts were 0.32 V off, where 0.25 was allowed and predicting no change gives 0.44. That supports a large change's direction, and not its size. The other quantities are unchecked. Measured with Sc alone, in other stacks: −0.05 V for a whole film of its oxide, with fixed charge taken out (Adachi et al., ECS Transactions 11(4), 157, 2007). Measured with Sr alone, in other stacks: the most negative of five caps of unknown dose (Kirsch et al., Applied Physics Letters, 2008), whose shifts were 0.25 to 0.6 V in size (Sivasubramani et al., VLSI Symposium 2007).", "limits": "There is no silicon channel, gate metal or fixed charge, and the layer was put at the interface by hand. The potentials have no explicit long-range electrostatics. PET-MAD's energies favour large dipoles more than r²SCAN's do, so it probably exaggerates differences between layers. The slab's free faces can set its gap. The melt's height is fixed by an assumed volume for each oxide, which the added thickness mostly repeats.", "note": "This is one small glass. Its step scatters from glass to glass by 0.6 to 1.2 V, depending on the layer, so only the mean of many is a prediction. A state's shares are as the DFT code divides it among the atoms, and another division would give other shares.", "zero_of_the_shifts": "The blank only adds HfO₂ to HfO₂, which should shift nothing, yet its vacuum step lies 0.26 ± 0.05 V from that of the stack with no layer, for an unknown cause. So the zero of these shifts is unsure by about that much, and those from the blank were mostly more negative than the measured ones.", "threshold_shift_of_all_cells_V": {"mean": -0.955, "standard_error": 0.077, "cells": 127, "mean_from_the_stack_with_no_layer": -0.691}, "r2SCAN": {"vacuum_step_hafnia_less_silica_eV": 1.017, "slab_gap_eV": 3.443, "highest_filled_state_shares": {"O": 0.95, "Si": 0.0, "Hf": 0.05, "Sc": 0.0, "Sr": 0.0}, "lowest_empty_state_shares": {"O": 0.7, "Si": 0.25, "Hf": 0.0, "Sc": 0.0, "Sr": 0.04}, "threshold_shift_V": -1.471, "largest_force_left_eV_per_angstrom": 0.095, "dopants": {"Sc": {"effective_coordination_number": 4.78, "oxygen_bond_angstrom": 2.061, "share_of_its_oxygens_on_Si": 0.22, "share_of_its_oxygens_on_Hf": 0.78}, "Sr": {"effective_coordination_number": 5.59, "oxygen_bond_angstrom": 2.548, "share_of_its_oxygens_on_Si": 0.48, "share_of_its_oxygens_on_Hf": 0.55}}, "Si_O_Si_bridges": 42, "oxygens_on_one_Si": 12, "O_O_bonds": 0}, "structure_from_the_learned_potentials": {"cell_angstrom": [10.5, 10.5, 29.0], "elements": "O O Si Si Si O O O Si O O Si O O Si O Si O Si Si O O O O O Si O Si O O O O Si O Si Si O O Si O O O O Si O O O O O O Si O O Si O O O O O O Si O Si O Si Si O O O Si Si O O O O O O O Hf O O Hf O Hf O Hf Hf O Hf O Hf Hf O O Hf O O O Hf O O O O O O Hf O O Hf O O Hf O O Hf O Hf O Hf O Hf Hf Hf O Hf O Hf O O O Hf O O O O O O O O O Hf O O Hf Sc Sr O O Sc O O Sr O Sr Sr O Sr O O Sr O", "tags": "11100011100110011011101000011110000000100010011110101111001111101011100022111121112122111221121122212221122111211111211112212211121212112211111211111111111111111", "positions_angstrom": [[6.4, 1.11, 10.656], [9.404, 0.498, 10.622], [0.773, 5.938, 11.092], [5.177, 0.056, 6.762], [10.236, 8.836, 7.148], [8.065, 0.122, 8.461], [1.647, 6.604, 12.277], [1.766, 2.464, 9.911], [6.833, 2.015, 11.976], [1.141, 4.42, 7.542], [4.697, 5.555, 5.582], [1.564, 2.921, 11.436], [3.748, 0.332, 13.275], [2.021, 5.082, 5.177], [1.091, 3.98, 5.975], [1.403, 10.494, 10.512], [1.829, 6.389, 13.979], [6.965, 6.523, 6.725], [8.95, 9.86, 9.583], [4.744, 4.163, 9.212], [1.287, 6.229, 9.571], [5.476, 10.496, 8.325], [8.053, 6.644, 9.126], [4.266, 1.364, 6.363], [8.49, 2.088, 6.732], [3.159, 6.142, 5.707], [2.283, 10.496, 5.392], [5.214, 1.039, 9.553], [0.769, 4.342, 11.481], [2.976, 2.798, 12.165], [5.742, 4.982, 13.176], [9.384, 10.019, 6.352], [2.674, 8.983, 5.905], [4.204, 9.258, 6.483], [2.622, 1.268, 6.375], [8.585, 3.684, 6.389], [8.774, 4.814, 7.569], [2.877, 6.382, 7.294], [2.283, 0.972, 9.546], [6.706, 0.15, 6.156], [2.934, 7.616, 5.023], [1.292, 8.655, 6.737], [0.264, 9.8, 12.762], [8.154, 0.487, 6.883], [1.854, 2.555, 5.797], [8.284, 8.698, 10.536], [3.203, 4.615, 9.155], [0.423, 5.968, 14.728], [7.373, 3.578, 11.631], [9.471, 7.399, 6.955], [3.899, 1.891, 13.197], [7.084, 4.106, 5.798], [5.35, 4.822, 10.546], [7.7, 3.552, 16.005], [4.906, 2.562, 9.121], [5.454, 6.301, 15.642], [10.009, 3.853, 5.542], [5.543, 4.683, 7.945], [2.349, 7.831, 14.389], [9.779, 6.53, 11.188], [8.353, 7.076, 10.628], [7.366, 3.842, 17.631], [0.17, 0.357, 11.62], [2.164, 1.002, 7.935], [6.418, 4.936, 11.746], [2.068, 5.464, 8.358], [0.488, 1.909, 12.145], [3.756, 0.539, 10.112], [5.446, 2.236, 12.795], [8.352, 6.4, 7.588], [6.032, 5.204, 6.472], [10.206, 9.215, 8.729], [9.328, 3.376, 22.332], [1.822, 10.236, 21.713], [9.726, 2.064, 20.386], [7.14, 1.084, 17.479], [7.027, 6.929, 18.51], [2.276, 5.058, 20.056], [3.265, 8.636, 22.162], [3.964, 8.968, 17.015], [9.612, 6.309, 17.362], [8.246, 2.213, 18.926], [9.907, 8.72, 23.977], [5.815, 3.719, 21.022], [1.853, 1.641, 23.638], [3.034, 1.6, 21.975], [5.482, 7.705, 16.978], [4.939, 5.741, 21.128], [4.695, 4.621, 14.829], [4.082, 3.418, 22.128], [8.64, 1.457, 22.127], [8.219, 9.77, 17.964], [1.811, 6.157, 17.315], [6.764, 4.792, 22.872], [5.983, 0.295, 20.951], [1.674, 9.778, 18.752], [9.719, 7.07, 22.091], [7.166, 7.783, 23.903], [5.89, 6.656, 22.952], [7.017, 8.863, 16.448], [9.833, 10.211, 21.837], [1.458, 3.592, 21.838], [1.934, 8.688, 23.792], [6.666, 2.103, 21.946], [6.165, 3.14, 15.606], [0.58, 6.962, 23.552], [1.676, 6.852, 21.853], [1.692, 1.754, 20.118], [5.578, 7.406, 20.001], [4.176, 0.902, 20.166], [1.846, 5.067, 23.861], [0.411, 4.836, 16.646], [7.914, 0.378, 19.995], [2.919, 5.233, 14.214], [3.666, 10.047, 18.744], [3.426, 8.372, 20.136], [8.673, 5.28, 22.093], [1.556, 0.628, 16.062], [0.792, 3.54, 19.814], [3.999, 1.273, 17.44], [8.452, 5.447, 18.758], [2.977, 5.213, 22.153], [0.465, 3.424, 23.532], [4.488, 6.653, 18.433], [8.336, 8.579, 22.498], [9.849, 1.459, 23.82], [0.266, 0.171, 19.905], [7.64, 4.29, 20.289], [9.747, 3.753, 18.23], [7.333, 10.373, 22.496], [3.275, 5.073, 18.302], [9.869, 5.25, 23.873], [9.448, 9.662, 16.268], [5.35, 8.428, 21.715], [7.352, 7.003, 21.338], [9.625, 8.988, 19.208], [3.895, 6.803, 23.213], [4.261, 0.06, 22.4], [3.71, 2.633, 14.624], [5.785, 9.347, 19.176], [5.38, 2.625, 17.764], [6.279, 2.18, 19.566], [4.683, 3.881, 19.223], [0.641, 10.309, 23.426], [2.491, 2.317, 16.258], [6.628, 0.662, 14.99], [9.72, 0.92, 18.136], [0.666, 3.139, 15.544], [10.191, 1.061, 16.162], [7.898, 1.397, 12.967], [9.889, 5.349, 20.223], [9.501, 3.413, 13.517], [8.579, 2.251, 15.579], [8.681, 7.257, 15.306], [0.898, 7.286, 19.631], [1.734, 3.6, 17.925], [2.552, 9.087, 12.393], [8.417, 4.803, 15.318], [4.051, 3.989, 16.751], [1.534, 8.731, 16.398], [7.285, 6.331, 11.595]]}, "structure_after_r2SCAN": {"cell_angstrom": [10.5, 10.5, 29.0], "elements": "O O Si Si Si O O O Si O O Si O O Si O Si O Si Si O O O O O Si O Si O O O O Si O Si Si O O Si O O O O Si O O O O O O Si O O Si O O O O O O Si O Si O Si Si O O O Si Si O O O O O O O Hf O O Hf O Hf O Hf Hf O Hf O Hf Hf O O Hf O O O Hf O O O O O O Hf O O Hf O O Hf O O Hf O Hf O Hf O Hf Hf Hf O Hf O Hf O O O Hf O O O O O O O O O Hf O O Hf Sc Sr O O Sc O O Sr O Sr Sr O Sr O O Sr O", "tags": "11100011100110011011101000011110000000100010011110101111001111101011100022111121112122111221121122212221122111211111211112212211121212112211111211111111111111111", "positions_angstrom": [[6.394, 1.159, 10.66], [9.392, 0.546, 10.608], [0.774, 6.064, 11.058], [5.177, 0.056, 6.762], [10.236, 8.836, 7.148], [8.065, 0.122, 8.461], [1.626, 6.8, 12.204], [1.76, 2.54, 9.886], [6.811, 2.098, 11.985], [1.141, 4.42, 7.542], [4.697, 5.555, 5.582], [1.535, 3.037, 11.404], [3.603, 0.578, 13.35], [2.021, 5.082, 5.177], [1.091, 3.98, 5.975], [1.371, 10.598, 10.511], [1.75, 6.666, 13.929], [6.965, 6.523, 6.725], [8.962, 9.888, 9.59], [4.735, 4.173, 9.212], [1.279, 6.283, 9.518], [5.476, 10.496, 8.325], [8.041, 6.679, 9.108], [4.266, 1.364, 6.363], [8.49, 2.088, 6.732], [3.159, 6.142, 5.707], [2.283, 10.496, 5.392], [5.212, 1.06, 9.561], [0.763, 4.471, 11.436], [2.944, 2.974, 12.126], [5.654, 5.122, 13.124], [9.384, 10.019, 6.352], [2.674, 8.983, 5.905], [4.204, 9.258, 6.483], [2.622, 1.268, 6.375], [8.585, 3.684, 6.389], [8.774, 4.814, 7.569], [2.877, 6.382, 7.294], [2.275, 1.043, 9.553], [6.706, 0.15, 6.156], [2.934, 7.616, 5.023], [1.292, 8.655, 6.737], [0.276, 9.913, 12.764], [8.154, 0.487, 6.883], [1.854, 2.555, 5.797], [8.253, 8.744, 10.524], [3.197, 4.622, 9.145], [0.33, 6.259, 14.628], [7.337, 3.661, 11.612], [9.471, 7.399, 6.955], [3.851, 2.123, 13.222], [7.084, 4.106, 5.798], [5.325, 4.876, 10.517], [7.613, 3.994, 15.941], [4.89, 2.573, 9.099], [5.345, 6.735, 15.535], [10.009, 3.853, 5.542], [5.543, 4.683, 7.945], [2.26, 8.113, 14.325], [9.761, 6.605, 11.146], [8.328, 7.124, 10.609], [7.316, 4.32, 17.567], [0.147, 0.473, 11.633], [2.164, 1.002, 7.935], [6.377, 5.005, 11.732], [2.068, 5.464, 8.358], [0.436, 2.045, 12.104], [3.745, 0.57, 10.107], [5.403, 2.337, 12.745], [8.352, 6.4, 7.588], [6.032, 5.204, 6.472], [10.206, 9.215, 8.729], [9.263, 3.886, 22.302], [1.758, 10.747, 21.683], [9.662, 2.567, 20.355], [7.094, 1.536, 17.466], [6.954, 7.408, 18.464], [2.211, 5.567, 20.012], [3.2, 9.147, 22.132], [3.945, 9.422, 16.974], [9.515, 6.714, 17.249], [8.19, 2.688, 18.896], [9.842, 9.231, 23.947], [5.751, 4.219, 20.992], [1.788, 2.152, 23.608], [2.969, 2.11, 21.945], [5.423, 8.109, 16.918], [4.874, 6.252, 21.103], [4.625, 4.995, 14.827], [4.017, 3.929, 22.098], [8.575, 1.968, 22.098], [8.138, 10.219, 18.006], [1.741, 6.607, 17.237], [6.699, 5.303, 22.843], [5.915, 0.77, 20.939], [1.631, 10.273, 18.725], [9.654, 7.581, 22.061], [7.101, 8.294, 23.873], [5.825, 7.167, 22.922], [6.959, 9.283, 16.428], [9.768, 10.722, 21.807], [1.393, 4.103, 21.809], [1.869, 9.198, 23.762], [6.609, 2.61, 21.901], [6.079, 3.529, 15.599], [0.515, 7.473, 23.522], [1.612, 7.362, 21.823], [1.631, 2.263, 20.098], [5.505, 7.901, 19.974], [4.111, 1.38, 20.128], [1.781, 5.578, 23.831], [0.353, 5.253, 16.63], [7.855, 0.862, 19.971], [2.839, 5.52, 14.179], [3.626, 10.521, 18.709], [3.383, 8.854, 20.101], [8.608, 5.79, 22.063], [1.488, 1.065, 16.037], [0.722, 4.042, 19.799], [3.95, 1.725, 17.418], [8.384, 5.923, 18.718], [2.912, 5.723, 22.123], [0.4, 3.935, 23.503], [4.418, 7.121, 18.389], [8.271, 9.09, 22.468], [9.784, 1.97, 23.79], [0.228, 0.668, 19.892], [7.561, 4.816, 20.248], [9.684, 4.217, 18.206], [7.268, 10.884, 22.466], [3.207, 5.536, 18.27], [9.804, 5.761, 23.843], [9.371, 10.117, 16.262], [5.285, 8.938, 21.685], [7.282, 7.52, 21.303], [9.564, 9.459, 19.216], [3.83, 7.314, 23.183], [4.196, 0.571, 22.37], [3.686, 2.96, 14.591], [5.752, 9.847, 19.16], [5.32, 3.088, 17.747], [6.228, 2.681, 19.528], [4.622, 4.374, 19.183], [0.576, 10.82, 23.396], [2.434, 2.737, 16.239], [6.609, 1.002, 15.086], [9.664, 1.374, 18.139], [0.598, 3.545, 15.526], [10.113, 1.49, 16.175], [7.878, 1.501, 12.978], [9.834, 5.853, 20.167], [9.506, 3.751, 13.532], [8.507, 2.69, 15.544], [8.665, 7.737, 15.262], [0.862, 7.783, 19.607], [1.672, 4.061, 17.901], [2.632, 9.272, 12.335], [8.27, 5.226, 15.17], [3.969, 4.417, 16.715], [1.553, 9.194, 16.31], [7.252, 6.392, 11.556]]}, "run_times": ["melt and quench of 2 cells with the learned potential PET-MAD, 64 runs (161 atoms): 1,983 to 5,101 s each on 4 vCPUs (AMD EPYC, Intel Xeon).", "r²SCAN relaxation, 127 runs (161 atoms): 94 to 748 s each on 16 vCPUs (AMD EPYC, Intel Xeon).", "HSE06 single point, 4 runs (161 atoms): 388 to 964 s each on 16 vCPUs (AMD EPYC, Intel Xeon)."]}